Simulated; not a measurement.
{"formula": "Cu2HfSe3", "space_group": "P2_1/m", "property": "band gap under pressure", "method": {"name": "r²SCAN+rVV10, from cells of slightly less and more volume with the shape and atoms relaxed, at 0 K", "program": "dft", "known_error": "In our tests of r²SCAN on nine mostly stiff crystals without moments, the gap's dE/d ln V was on average 1.0 eV from the measured one and its dE/dP 7 meV per GPa, though a soft crystal's error per GPa can be many times that."}, "notes": ["Its molecules, chains or layers are only weakly bound to one another, so the modulus, and any slope per GPa, is rough.", "The slopes leave out spin–orbit coupling, which can change them.", "The remaining notes are on the crystal's structure and ground state.", "r²SCAN+rVV10 puts Cu's and Ag's filled d levels too high, so such a compound's gap is typically 0.6 to 1.1 eV too narrow, and can close."], "caution": "Some of these results are doubtful; see the notes after them.", "structure": {"cell": {"a": 7.028, "b": 3.747, "c": 9.978, "beta": 101.55}, "sites": [["Cu", "2e", 0.0574, 0.25, 0.4256], ["Cu", "2e", 0.5827, 0.25, 0.0827], ["Hf", "2e", 0.243, 0.25, 0.7073], ["Se", "2e", 0.5869, 0.25, 0.8355], ["Se", "2e", 0.7216, 0.25, 0.491], ["Se", "2e", 0.9357, 0.25, 0.1762]], "relaxed_in": "r²SCAN+rVV10", "starting_structure": "a calculated one from the Alexandria database"}, "values": {"gap_slope_with_pressure_meV_per_GPa": -31.2, "gap_slope_with_log_volume_eV": 0.81, "least_direct_gap_slope_with_log_volume_eV": 0.63, "hydrostatic_bulk_modulus_GPa": 26.0}, "ground_state": {"method": "r²SCAN+rVV10", "program": "dft", "energy_above_hull_meV_per_atom": 44, "band_gap_eV": 0.56, "band_gap_with_spin_orbit_eV": 0.57, "magnetic_order": "none"}, "notes_on_the_results": {"notes": ["With 2% less and more volume (steps of 0.02 in ln V), and the shape and atoms relaxed, the pressure changes by +0.58 and −0.46 GPa, which is a bulk modulus of 26.0 GPa. Each 1% of volume changes a by 0.58%, b by 0.10% and c by 0.45%, and the angles too.", "The r²SCAN+rVV10 gap changes by −17 meV when squeezed and by +16 meV when stretched, so dE/d ln V is 0.81 eV and dE/dP is −31.2 meV per GPa.", "The least direct gap changes by −13 meV when squeezed and by +12 meV when stretched, so its dE/d ln V is 0.63 eV and its dE/dP is −24.3 meV per GPa.", "A slope of under 1 eV in the volume is within the method's error, so even its sign is unsure.", "The remaining notes are on the crystal's structure and ground state.", "The crystal lies 44 meV per atom above another structure of this formula, one built by analogy with a form of Cu₂HfTe₃, in space group C2/m."]}, "run_times": {"this_property": ["r²SCAN+rVV10 relaxation in a fixed cell, 9 runs (12 atoms, 150 k-points): from 6 s (1 step) to 58 s (6 steps) on 16 vCPUs, summing to 3.7 min.", "r²SCAN+rVV10 single point with band energies, 3 runs (12 atoms): from 11 s (100 k-points, bands at 46 k-points) to 14 s (80 k-points, bands at 47 k-points) on 16 vCPUs (Intel Xeon), summing to 36 s.", "Together these used 69 vCPU-minutes."]}}